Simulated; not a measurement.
{"formula": "Ni2IrPdSi2", "space_group": "P4mm", "property": "relaxed structure and formation energy", "method": {"name": "r²SCAN", "program": "our DFT code", "known_error": "On alloys and other crystals with few anions or none in our tests, it missed measured formation enthalpies by 0.05 eV per atom and volumes by 1.5% on average. Its competing phases and elements may have used one too. Put on one zero, their energies agreed within 0.13 meV per atom in nine of ten, but about one magnetic run in fifty ended in another state."}, "notes": ["A learned potential took the relaxation's first steps, and DFT finished it. No distortion of lower symmetry was looked for, except any that an order of spins or orbitals brings, so the crystal may be unstable against one.", "The values with spin–orbit coupling rest on a further run, with no atom moved. All the others leave it out. In our tests on six compounds, our DFT code and VASP differed by 0.01 eV per atom on average in the coupling's effect on the formation energy.", "The hull is built from a list of measured and predicted phases of these elements, in the same method. Most of those were relaxed by a learned potential and then loosely by DFT, which in a few left the potential's cell as it was.", "In our tests the cohesive energies of 22 transition metals missed by 0.4 eV per atom on average, and a compound carries its elements' errors in proportion.", "The states at the Fermi level are averaged over about 0.1 eV.", "A label such as Si1 counts that element's sites, in the structure's order.", "Our list of phases has no other structure of this formula, so none was compared."], "values": {"formation_energy_eV_per_atom": -0.597, "energy_above_hull_meV_per_atom": 18, "cohesive_energy_eV_per_atom": 5.57, "band_gap_eV": 0.0, "states_at_fermi_level_per_eV_per_atom": 0.33, "unenhanced_sommerfeld_coefficient_mJ_per_K2_per_mol_of_atoms": 0.79, "density_g_per_cm3": 10.59, "volume_Å3_per_atom": 12.34, "magnetic_order": "none", "formation_energy_with_spin_orbit_eV_per_atom": -0.586, "band_gap_with_spin_orbit_eV": 0.0, "states_at_fermi_level_with_spin_orbit_per_eV_per_atom": 0.36, "dimensions_of_bonding": 3, "is_polar": true, "nearest_neighbours_Å": {"Ni–Si": 2.3, "Pd–Si": 2.36, "Ir–Si": 2.37}, "neighbours": {"Ni": "4 Si at 2.30 Å, 4 Ni at 2.47 Å, 2 Ir at 2.79 Å and 2 Pd at 2.80 Å [cuboctahedron]", "Ir": "5 Si (1 at 2.37 and 4 at 2.56 Å), 4 Ni at 2.79 Å and 4 Pd at 2.99 Å", "Pd": "5 Si (1 at 2.36 and 4 at 2.57 Å), 4 Ni at 2.80 Å and 4 Ir at 2.99 Å", "Si1": "4 Ni at 2.30 Å, 1 Ir at 2.37 Å and 4 Pd at 2.57 Å", "Si2": "4 Ni at 2.30 Å, 1 Pd at 2.36 Å and 4 Ir at 2.56 Å"}, "shortest_distances_of_other_pairs_Å": {"Ir–Ir": 3.5, "Pd–Pd": 3.5, "Si–Si": 3.5}, "lowest_mixture_of_other_formulas": [{"formula": "NiIrSi", "space_group": "F-43m", "share_of_atoms": 0.5, "formation_energy_eV_per_atom": -0.581, "structure_is_from": "OQMD"}, {"formula": "NiPdSi", "space_group": "P4/nmm", "share_of_atoms": 0.5, "formation_energy_eV_per_atom": -0.648, "structure_is_by_analogy": true}], "energy_above_that_mixture_meV_per_atom": 18}, "structure": {"cell": {"a": 3.497, "c": 6.052}, "sites": [["Ni", "2c", 0.5, 0, 0], ["Ir", "1a", 0, 0, 0.3596], ["Pd", "1b", 0.5, 0.5, 0.6378], ["Si", "1a", 0, 0, 0.7519], ["Si", "1b", 0.5, 0.5, 0.248]], "relaxed_in": "r²SCAN", "before_relaxation": {"source": "a calculated one from the Open Quantum Materials Database", "space_group": "P4mm", "cell": {"a": 3.522, "c": 6.112}, "sites": [["Ni", "2c", 0.5, 0, 0], ["Ir", "1a", 0, 0, 0.3601], ["Pd", "1b", 0.5, 0.5, 0.6371], ["Si", "1a", 0, 0, 0.7512], ["Si", "1b", 0.5, 0.5, 0.2482]]}}, "notes_on_the_results": {"notes": ["The formation energy is relative to ferromagnetic fcc Ni, fcc Ir, fcc Pd (ferromagnetic in r²SCAN, unlike the real metal; the moments lower that metal by about 10 meV per Pd atom) and diamond Si.", "The relaxed crystal is itself among the listed phases, one from OQMD.", "No lower state came from starting with parallel spins."]}, "run_times": {"relaxation_and_ground_state": ["The learned potential PET-OMat, first guess at the structure, which DFT may not use (6 atoms): 11 s on 4 vCPUs (AMD EPYC).", "Our DFT code, r²SCAN single point, 5 runs (6 atoms): from 8 s (392 k-points, light settings) to 18 s (1,152 k-points) on 4 vCPUs (AMD EPYC), summing to 61 s.", "Our DFT code, r²SCAN relaxation (6 atoms, 486 k-points, 6 steps): 16 s on 4 vCPUs (AMD EPYC).", "Our DFT code, r²SCAN single point with band energies (6 atoms, 576 k-points, bands at 270 k-points): 23 s on 4 vCPUs (AMD EPYC).", "Our DFT code, r²SCAN single point with density of states (6 atoms, 405 k-points, 3,240-point k-mesh for the density of states): 15 s on 4 vCPUs (AMD EPYC).", "Our DFT code, r²SCAN+SOC single point with density of states (6 atoms, 405 k-points, 3,240-point k-mesh for the density of states): 31 s on 16 vCPUs (AMD EPYC).", "Together these used 17 vCPU-minutes."]}}